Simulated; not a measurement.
{"formula": "NaBeMnSe3", "space_group": "Cmcm", "property": "magnetic ground state among collinear orders", "method": {"name": "r²SCAN", "program": "dft", "known_error": "On metals of V to Ni other than oxides and halides in our tests, it told rightly whether a magnet has a net moment or is an antiferromagnet in 82 of 96, made strong magnets' net moments 14% too large on average, and gave moments to 13 of 22 that have no magnetic order. Its competing phases and elements may have used any of our builds. Put on one zero, their energies agreed within 0.13 meV per atom in nine of ten, but about one magnetic run in fifty ended in another state."}, "notes": ["The moments are spins alone, and a site's is that within a sphere whose radius is about 0.4 of its atom's shortest bond.", "Plain r²SCAN's moments in the antiferromagnetic metals that we tested were about right where the measured ones are large, but 1 to 2 μB too high where those are about 2 μB or less. Plain r²SCAN also gives moments, small or large, to many metals that have no magnetic order.", "Without a U, r²SCAN can turn an insulating sulfide or selenide with moments into a metal, as r²SCAN did GaV₄S₈ in our tests, though most such metals had no gap in HSE06 either."], "caution": "Some of these results are doubtful; see the notes after them.", "values": {"magnetic_order": "antiferromagnetic", "kind_of_order_is_decided_in_this_method": true, "net_moment_μB_per_formula_unit": 0.0, "site_moments_μB": {"Mn": [3.88, -3.88]}, "list_of_orders": [{"order": "the ground state's order (spins opposed in all of the Mn–Mn pairs at 3.68 Å, none at 5.08 Å and half at 6.94 Å)", "energy_meV_per_magnetic_atom": -2.6}, {"order": "parallel spins", "energy_meV_per_magnetic_atom": 0}, {"order": "spins opposed in none of the Mn–Mn pairs at 3.68 Å, none at 5.08 Å and all at 6.94 Å", "energy_meV_per_magnetic_atom": 4.0}, {"order": "spins opposed in all of the Mn–Mn pairs at 3.68 Å, half at 5.08 Å and half at 6.94 Å", "energy_meV_per_magnetic_atom": 38}]}, "structure": {"cell": {"a": 3.651, "b": 13.359, "c": 10.258}, "sites": [["Na", "4c", 0, 0.251, 0.25], ["Be", "4c", 0, 0.5268, 0.25], ["Mn", "4a", 0, 0, 0], ["Se", "4c", 0, 0.9275, 0.25], ["Se", "8f", 0, 0.3789, 0.57]], "relaxed_in": "r²SCAN", "starting_structure": "a calculated one from the Open Quantum Materials Database"}, "ground_state": {"method": "r²SCAN", "program": "dft", "energy_above_hull_meV_per_atom": 33}, "notes_on_the_results": {"notes": ["By their coarse meshes of k-points, the list's energies can be several meV off.", "Spins are opposed in all of the Mn–Mn pairs at 3.65 Å and in none at 5.13 Å. The spins form alternating (110) layers, 3.5 Å apart.", "This is the lowest state found from 12 collinear starts. The list's distances and energies, per Mn, are from rougher runs with fewer k-points, on the structure relaxed from parallel spins. With the two compared states relaxed and with the full k-points, this state lies 4.9 meV per Mn below parallel spins. The list leaves out further states, from +43 up."]}}